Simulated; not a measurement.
{"formula": "BaB4S7", "space_group": "Pmn2_1", "property": "effective masses", "method": {"name": "r²SCAN without spin–orbit coupling or phonons, as the bare bands' conductivity masses, averaged over each edge's carriers at 300 K", "program": "The DFT code and BoltzTraP2 26.3.1", "known_error": "In our tests against HSE06 with spin–orbit coupling, r²SCAN's mean masses were 8% off for the electrons of 12 semiconductors and 13% off for the holes of nine, which were mostly too light."}, "notes": ["A carrier's mass is the harmonic mean over directions.", "The distance to the next band is the least at one k-point, among the states within 0.1 eV of the edge.", "The remaining notes are on the crystal's structure and ground state.", "The gap in r²SCAN is typically 20 to 30% too narrow, by our tests."], "structure": {"cell": {"a": 13.388, "b": 5.581, "c": 5.38}, "sites": [["Ba", "2a", 0, 0.1987, 0], ["B", "4b", 0.1243, 0.6715, 0.4076], ["B", "4b", 0.248, 0.1761, 0.4302], ["S", "2a", 0, 0.8093, 0.5247], ["S", "4b", 0.1284, 0.7126, 0.0527], ["S", "4b", 0.1283, 0.3415, 0.5037], ["S", "4b", 0.2371, 0.8459, 0.5536]], "relaxed_in": "r²SCAN", "starting_structure": "a calculated one from the Alexandria database"}, "values": {"electron_mass_mₑ": 0.68, "electron_masses_by_direction_mₑ": {"along a": 0.34, "along c": 0.79, "along b": 4.0}, "electron_density_of_states_mass_mₑ": 1.2, "effective_density_of_conduction_states_at_300_K_per_cm3": 3.2e+19, "conduction_bottom_at": "Γ", "distance_to_the_next_conduction_band_eV": 0.19, "hole_mass_mₑ": 1.5, "hole_masses_by_direction_mₑ": {"along c": 0.67, "along a": 2.8, "along b": 5.2}, "hole_density_of_states_mass_mₑ": 2.4, "effective_density_of_valence_states_at_300_K_per_cm3": 9.3e+19, "valence_top_at": "Γ", "distance_to_the_next_valence_band_eV": 0.0}, "ground_state": {"method": "r²SCAN", "program": "dft", "energy_above_hull_meV_per_atom": 15, "magnetic_order": "none"}, "run_times": {"this_property": ["r²SCAN single point with band energies, 6 runs (24 atoms, 24 k-points): from 14 s (bands at 38 k-points) to 69 s (bands at 320 k-points) on 16 vCPUs (AMD EPYC), summing to 4.8 min.", "r²SCAN single point with band energies (24 atoms, 24 k-points, bands at 1 k-point): 29 s on 4 vCPUs (Intel Xeon).", "BoltzTraP2, band interpolation and Boltzmann transport (24 atoms, 8 bands, 705 irreducible k-points): 18 s on 4 vCPUs (Intel Xeon).", "Together these used 80 vCPU-minutes."]}}